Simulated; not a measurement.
{"formula": "K2Hg(CN)4", "space_group": "Fd-3m", "property": "the elastic constants, and the bulk, shear and Young's moduli, in a hybrid", "method": {"name": "small strains in a hybrid, starting from the crystal as relaxed in r²SCAN0", "program": "dft", "run_in": "r²SCAN0", "as_run": ["The DFT code strained the relaxed crystal in r²SCAN0. Its stresses are corrected for a coarse k-mesh by runs of r²SCAN."], "in_general": "The crystal is strained slightly along each independent direction, in the hybrid that relaxed it and its own magnetic order. Each cell's atoms are relaxed on a coarse k-mesh, and r²SCAN's change of stress on a fine one corrects for that, except in a magnetic or correlated insulator, or where a strain nearly closes r²SCAN's gap. The moduli are Hill's means at 0 K. The DFT code relaxes the crystal and each strained cell's atoms, and gives the stresses. Our own scripts combine them and fit the constants."}, "notes": ["The DFT code strained the relaxed crystal in r²SCAN0. Its stresses are corrected for a coarse k-mesh by runs of r²SCAN."], "values": {"bulk_modulus_in_GPa": 17, "shear_modulus_in_GPa": 3, "Young's_modulus_in_GPa": 9}, "structure": {"origin_choice": 2, "cell": {"a": 12.802}, "sites": [["K", "16c", 0, 0, 0], ["Hg", "8b", 0.375, 0.375, 0.375], ["C", "32e", 0.2764, 0.2764, 0.2764], ["N", "32e", 0.2244, 0.2244, 0.2244]], "relaxed_in": "r²SCAN0", "starting_structure": "a calculated one from the Materials Project"}, "notes_on_the_results": {"notes": ["Elastic constants in GPa (atoms relaxed under strains of about 1%): C₁₁ = 23.0, C₁₂ = 14.6, C₄₄ = 2.5.", "A polycrystal, by Hill's mean: bulk modulus 17.4 GPa, shear modulus 3.1 GPa, Young's modulus 8.7 GPa, Poisson's ratio 0.42.", "Held at the hybrid's lattice and not its own, and with its atoms relaxed, r²SCAN gives a bulk modulus of 17.7 GPa and a shear modulus of 2.6 GPa."]}, "run_times": {"this_calculation": ["r²SCAN relaxation in a fixed cell for the elastic constants, 3 runs (22 atoms, 4×4×4 k-mesh): from 9 s (4 steps) to 23 s (5 steps) on 16 vCPUs (AMD EPYC), summing to 47 s.", "r²SCAN0 relaxation in a fixed cell for the elastic constants, 2 runs (22 atoms, 2×2×2 k-mesh, 2 steps): 12 to 27 s each on 16 vCPUs.", "r²SCAN single point for the elastic constants, 4 runs (22 atoms): from 8 s (2×2×2 k-mesh) to 16 s (4×4×4 k-mesh) on 4 vCPUs (AMD EPYC), summing to 47 s.", "Together these used 26 vCPU-minutes."]}}